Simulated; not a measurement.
{"formula": "Ca3GeN3", "space_group": "R-3", "property": "band gap under pressure", "method": {"name": "r²SCAN, from cells of slightly less and more volume with the shape and atoms relaxed, at 0 K", "program": "dft", "known_error": "In our tests of r²SCAN on nine mostly stiff crystals without moments, the gap's dE/d ln V was on average 1.0 eV from the measured one and its dE/dP 7 meV per GPa, though a soft crystal's error per GPa can be many times that."}, "caution": "Some of these results are doubtful; see the notes after them.", "structure": {"cell": {"a": 9.176, "c": 9.29}, "sites": [["Ca", "18f", 0.047, 0.2783, 0.1754], ["Ge", "6c", 0, 0, 0.3695], ["N", "18f", 0.0425, 0.2143, 0.6951]], "relaxed_in": "r²SCAN", "starting_structure": "a calculated one from the Open Quantum Materials Database"}, "values": {"gap_slope_with_pressure_meV_per_GPa": -24.2, "gap_slope_with_log_volume_eV": 1.99, "least_direct_gap_slope_with_log_volume_eV": 0.96, "hydrostatic_bulk_modulus_GPa": 82.1}, "ground_state": {"method": "r²SCAN", "program": "dft", "energy_above_hull_meV_per_atom": 0, "band_gap_eV": 0.79, "magnetic_order": "none"}, "notes_on_the_results": {"notes": ["With 2% less and more volume (steps of 0.02 in ln V), and the shape and atoms relaxed, the pressure changes by +1.73 and −1.56 GPa, which is a bulk modulus of 82.1 GPa. Each 1% of volume changes a by 0.31% and c by 0.38%.", "The r²SCAN gap changes by −39 meV when squeezed and by +40 meV when stretched, so dE/d ln V is 1.99 eV and dE/dP is −24.2 meV per GPa.", "The least direct gap changes by −19 meV when squeezed and by +19 meV when stretched, so its dE/d ln V is 0.96 eV and its dE/dP is −11.6 meV per GPa.", "A slope of under 1 eV in the volume is within the method's error, so even its sign is unsure.", "The remaining notes are on the crystal's structure and ground state.", "At its size, the gap in r²SCAN is typically 20 to 40% too narrow, by our tests, and can be under half the real one."]}, "run_times": {"this_property": ["r²SCAN relaxation in a fixed cell, 5 runs (14 atoms, 160 k-points): from 4 s (1 step) to 18 s (6 steps) on 16 vCPUs (AMD EPYC), summing to 66 s.", "r²SCAN single point with band energies, 3 runs (14 atoms, 5×5×5 k-mesh, bands at 41 k-points): 3 to 8 s each on 16 vCPUs (AMD EPYC), summing to 14 s.", "Together these used 21 vCPU-minutes."]}}